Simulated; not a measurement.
{"formula": "PuSeI", "space_group": "Pmmn", "property": "band gap", "method": {"name": "HSE06, without phonons or spin–orbit coupling", "program": "dft", "known_error": "We have no test on such magnets, and in our tests on four magnetic dioxides of actinides HSE06 missed the measured gap by 0.3 eV on average."}, "notes": ["Whether the gap is direct is judged in the zone of the magnetic cell, which is 4 times as large as the crystal's primitive cell and folds its bands.", "Spin–orbit coupling, which is left out, splits a partly filled f shell, and may change this gap markedly.", "The remaining notes are on the crystal's structure and ground state.", "A partly filled 5f shell has several states in r²SCAN, and a calculation can end in one that is up to 0.1 eV per atom above the lowest, with another gap and another ranking of the magnetic orders.", "r²SCAN puts the filled 5f levels of plutonium too high and the empty ones too low, so the real gap may be much wider than r²SCAN's.", "r²SCAN+rVV10 can choose the wrong magnetic order, or give one to a crystal that really has none."], "caution": "The crystal's structure or ground state is in some doubt; see the notes after the results.", "values": {"band_gap_eV": 2.11, "gap_type": "direct", "least_direct_gap_eV": 2.11, "band_gap_with_spin_orbit_eV": null}, "structure": {"origin_choice": 2, "cell": {"a": 4.438, "b": 5.724, "c": 8.76}, "sites": [["Pu", "2a", 0.25, 0.25, 0.1337], ["Se", "2b", 0.25, 0.75, 0.085], ["I", "2b", 0.25, 0.75, 0.6187]], "relaxed_in": "r²SCAN+rVV10", "starting_structure": "a calculated one, made by putting other elements into a structure from the Materials Project or the Crystallography Open Database and relaxing it with the learned potential PET-OMat"}, "ground_state": {"method": "r²SCAN+rVV10", "program": "dft", "energy_above_hull_meV_per_atom": 41, "band_gap_eV": 0.67, "band_gap_with_spin_orbit_eV": 0.49, "magnetic_order": "antiferromagnetic"}, "notes_on_the_results": {"notes": ["HSE06 with spin–orbit coupling isn't set up here for magnets. The change that the coupling makes in r²SCAN+rVV10 would leave a gap of 1.93 eV, but what it does to this partly filled shell there needn't hold in HSE06.", "The remaining notes are on the crystal's structure and ground state.", "The ground state's moments on plutonium are the spins alone, without the orbital moments that spin–orbit coupling brings. The real moments on plutonium, and their order, may be quite different, or they may vanish.", "In its magnetic order, a distortion shifts atoms by up to 0.01 Å, which is averaged out in the structure that is given.", "The ground state's band edges weren't searched for again with spin–orbit coupling, so its gap with that may be too wide."]}, "run_times": {"this_property": ["HSE06 single point with band energies, with its SCF unconverged, 2 runs (24 atoms, 8 k-points, bands at 5 k-points, spin-polarised): 6.5 to 11 min each on 32 vCPUs (Intel Xeon).", "HSE06 single point with band energies, 2 runs (24 atoms, 8 k-points, bands at 5 k-points, spin-polarised): 1.9 to 2.6 h each on 32 vCPUs (Intel Xeon).", "PBEsol+U single point, 2 runs (24 atoms, 4 k-points, spin-polarised): 72 s to 15 min each on 4 vCPUs (Intel Xeon).", "PBEsol+U search for the lowest filling of the orbitals (24 atoms, 4 k-points, spin-polarised, light settings): 4.2 min on 16 vCPUs (Intel Xeon).", "Together these used 153 vCPU-hours."]}}